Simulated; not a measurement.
{"material": "amorphous SiO₂/largely crystalline HfO₂ with an oxide layer of 75% Dy and 25% Ba", "family": "dipole layers between amorphous silica and largely crystalline hafnia", "design": {"dopant": "Dy", "codopant": "Ba", "share": 25}, "added_cations_1e14_per_cm2": {"Ba": 1.81, "Dy": 5.44}, "method": "Learned potentials made this structure. NEP89 quenched the two films, and PET-MAD relaxed them, and then, with every mass set to 25 u, melted the middle of the stack at 5000 K, held it at 3200 K for 4.5 ps, cooled it to 1400 K in 9 ps and then to 100 K, and relaxed it. r²SCAN in our DFT code at 500 eV (PAW, Γ point, dipole correction) then relaxed it for up to 12 steps, towards 0.12 eV/Å. Atoms tagged 0 stayed where the potentials put them, and those tagged 2 moved as one body. The undoped stacks' and crystalline oxides' values were calculated beforehand in our DFT code, with the same PAW files. A threshold shift is the vacuum step of a blank, which is the same stack with a layer of HfO₂, less this stack's. The learned potential is poor for open 4f shells, so it melted Y in place of Dy, and only the DFT relaxation tells the two apart. There Dy is trivalent, with its 4f electrons held in the core, so their levels are left out of the gap.", "check_against_measurements": "This method missed its check: for six elements, differences between mean shifts were 0.32 V off, where 0.25 was allowed and predicting no change gives 0.44. That supports a large change's direction, and not its size. The other quantities are unchecked. No measured shift was compared for Ba. Measured with Dy alone, in other stacks: about −0.25 V from a 1 nm cap, of which an unknown share reached the interface (Van Elshocht et al., Journal of Vacuum Science and Technology B 27, 209, 2009).", "limits": "There is no silicon channel, gate metal or fixed charge, and the layer was put at the interface by hand. The potentials have no explicit long-range electrostatics. PET-MAD's energies favour large dipoles more than r²SCAN's do, so it probably exaggerates differences between layers. The slab's free faces can set its gap. The melt's height is fixed by an assumed volume for each oxide, which the added thickness mostly repeats.", "note": "This is one small glass. Its step scatters from glass to glass by 0.6 to 1.2 V, depending on the layer, so only the mean of many is a prediction. A state's shares are as our DFT code divides it among the atoms, and another division would give other shares.", "caution": "Some of these results are doubtful; see the notes after them.", "zero_of_the_shifts": "The blank only adds HfO₂ to HfO₂, which should shift nothing, yet its vacuum step lies 0.26 ± 0.05 V from that of the stack with no layer, for an unknown cause. So the zero of these shifts is unsure by about that much, and those from the blank were mostly more negative than the measured ones.", "threshold_shift_of_all_cells_V": {"mean": -0.667, "standard_error": 0.075, "cells": 128, "mean_from_the_stack_with_no_layer": -0.402}, "r2SCAN": {"vacuum_step_hafnia_less_silica_eV": -0.889, "slab_gap_eV": 4.121, "highest_filled_state_shares": {"O": 0.94, "Si": 0.0, "Hf": 0.05, "Dy": 0.01, "Ba": 0.0}, "lowest_empty_state_shares": {"O": 0.41, "Si": 0.0, "Hf": 0.59, "Dy": 0.0, "Ba": 0.0}, "threshold_shift_V": -0.493, "largest_force_left_eV_per_angstrom": 0.289, "dopants": {"Ba": {"effective_coordination_number": 4.25, "oxygen_bond_angstrom": 2.652, "share_of_its_oxygens_on_Si": 0.78, "share_of_its_oxygens_on_Hf": 0.33}, "Dy": {"effective_coordination_number": 5.19, "oxygen_bond_angstrom": 2.244, "share_of_its_oxygens_on_Si": 0.42, "share_of_its_oxygens_on_Hf": 0.65}}, "Si_O_Si_bridges": 41, "oxygens_on_one_Si": 15, "O_O_bonds": 0}, "structure_from_the_learned_potentials": {"cell_angstrom": [10.5, 10.5, 29.0], "elements": "O O O O O O O O Si O Si O O O Si O Si O O Si O Si O O Si Si Si O O O Si O O O Si O Si O O O Si O O O O O O O O Si Si Si Si O Si O O O O Si O O Si O Si O Si O O O Si Si Hf O O Hf Hf O O O O Hf O O O O O Hf O Hf O O O O Hf O O Hf O Hf O Hf O O O O O O Hf O O O O Hf Hf Hf O Hf O O Hf O O O Hf O Hf O O O Hf Hf O O Hf O Hf O O O Hf O Hf O Dy O O O O O Dy Dy Ba O O O Dy Ba Dy Dy O O O", "tags": "0010101011011011001010000001111001010101011010001010001011110011101010112121222212122121111211212112121222112222121121221121221221221121111212111111111111111111111", "positions_angstrom": [[5.346, 7.885, 5.336], [6.791, 5.822, 5.737], [6.671, 8.77, 9.338], [0.037, 2.566, 6.552], [7.727, 4.301, 12.596], [3.437, 4.273, 7.971], [8.608, 4.151, 15.263], [1.665, 0.792, 5.584], [3.976, 9.027, 11.192], [6.215, 0.848, 10.023], [1.586, 2.216, 6.346], [7.306, 4.794, 9.832], [0.488, 9.681, 10.385], [2.336, 8.826, 7.082], [7.243, 10.344, 9.264], [1.844, 3.458, 9.903], [7.77, 0.373, 6.185], [4.191, 5.452, 5.713], [8.635, 6.293, 11.316], [1.474, 7.513, 7.559], [4.868, 2.059, 12.094], [8.383, 5.905, 6.006], [7.542, 0.557, 7.78], [5.347, 9.317, 7.533], [9.937, 8.491, 5.796], [5.214, 8.133, 8.647], [2.143, 9.734, 5.721], [2.088, 3.518, 15.913], [4.977, 8.911, 12.43], [4.234, 8.048, 9.878], [9.945, 0.346, 10.96], [5.153, 6.782, 7.732], [8.458, 3.424, 7.872], [4.352, 2.44, 18.371], [2.932, 2.97, 8.786], [3.836, 0.057, 10.669], [5.375, 6.476, 6.135], [7.156, 8.396, 16.394], [8.534, 5.994, 7.631], [2.501, 8.499, 11.556], [9.028, 3.075, 6.374], [8.261, 0.198, 15.407], [9.977, 4.55, 9.433], [8.937, 9.77, 5.886], [0.482, 7.142, 11.564], [9.098, 7.178, 5.26], [3.725, 9.862, 5.28], [1.899, 6.135, 6.779], [8.594, 10.456, 10.148], [8.52, 4.809, 8.742], [8.308, 5.024, 13.954], [2.922, 4.879, 6.54], [5.168, 9.394, 5.904], [10.449, 7.977, 7.251], [7.558, 9.952, 16.74], [0.84, 8.941, 5.017], [5.871, 5.978, 11.814], [10.311, 1.951, 10.535], [9.91, 0.256, 12.555], [1.923, 2.039, 16.493], [6.382, 10.398, 5.471], [2.355, 1.893, 7.733], [1.21, 8.246, 10.617], [4.192, 2.452, 9.617], [4.827, 1.354, 10.658], [8.192, 1.866, 5.677], [0.28, 3.502, 10.392], [2.261, 3.598, 5.748], [1.547, 7.479, 9.192], [8.988, 4.465, 5.522], [10.065, 5.92, 12.011], [7.278, 5.369, 11.379], [3.927, 2.433, 23.558], [3.104, 0.977, 16.201], [2.638, 4.186, 23.928], [2.87, 9.298, 16.252], [1.262, 4.185, 22.458], [0.139, 9.435, 22.161], [7.919, 5.928, 21.967], [7.914, 9.43, 21.966], [1.463, 0.699, 20.211], [3.924, 9.433, 23.558], [6.892, 2.388, 18.488], [5.392, 5.934, 22.16], [5.078, 7.683, 23.979], [0.501, 1.196, 16.297], [2.665, 9.433, 21.975], [5.579, 4.15, 18.475], [4.017, 7.677, 19.943], [0.243, 4.123, 18.751], [7.313, 6.235, 14.424], [7.883, 7.682, 23.919], [6.758, 0.745, 20.364], [6.033, 3.839, 16.565], [1.261, 7.686, 22.46], [9.326, 7.846, 19.462], [2.633, 0.683, 23.929], [2.784, 9.407, 19.801], [1.626, 2.352, 18.198], [3.929, 5.933, 23.556], [10.008, 7.836, 16.437], [6.513, 4.185, 22.453], [3.995, 0.63, 20.169], [10.324, 7.686, 23.983], [5.08, 4.184, 23.98], [2.635, 7.686, 23.931], [1.501, 4.039, 20.331], [9.484, 2.563, 18.18], [9.172, 9.433, 23.55], [2.669, 5.937, 21.974], [0.142, 2.435, 22.162], [5.388, 9.435, 22.163], [4.295, 5.759, 18.016], [9.174, 2.434, 23.551], [5.449, 0.73, 18.698], [0.12, 0.712, 18.468], [5.075, 0.684, 23.982], [2.975, 2.413, 19.891], [7.882, 0.686, 23.915], [10.322, 0.684, 23.979], [0.525, 7.465, 18.06], [6.981, 5.967, 18.221], [7.885, 4.186, 23.928], [6.887, 7.656, 20.321], [6.505, 0.685, 22.45], [7.916, 2.442, 21.967], [8.155, 9.456, 19.863], [0.145, 5.936, 22.166], [10.327, 4.183, 23.981], [1.628, 5.59, 18.284], [1.259, 0.685, 22.458], [9.174, 5.932, 23.553], [9.336, 0.7, 20.073], [9.742, 5.798, 13.6], [6.508, 7.685, 22.449], [1.516, 7.632, 20.174], [2.984, 5.938, 19.835], [4.034, 4.216, 20.08], [8.895, 10.178, 17.807], [2.667, 2.431, 21.976], [8.205, 6.028, 19.832], [5.39, 2.435, 22.162], [8.204, 2.468, 19.954], [6.814, 4.252, 20.254], [10.272, 10.213, 14.614], [4.059, 9.6, 18.143], [6.693, 9.541, 18.518], [1.726, 9.52, 14.718], [1.301, 9.514, 18.205], [6.297, 0.604, 16.71], [5.503, 7.723, 18.34], [3.027, 5.483, 16.189], [5.021, 0.554, 14.243], [9.624, 5.714, 18.128], [4.493, 8.67, 15.362], [0.314, 4.451, 11.739], [5.397, 7.247, 13.854], [3.758, 4.449, 12.055], [7.714, 2.51, 16.446], [8.308, 6.541, 16.417], [9.344, 4.226, 20.184], [3.919, 5.784, 14.257], [2.248, 7.474, 16.832]]}, "structure_after_r2SCAN": {"cell_angstrom": [10.5, 10.5, 29.0], "elements": "O O O O O O O O Si O Si O O O Si O Si O O Si O Si O O Si Si Si O O O Si O O O Si O Si O O O Si O O O O O O O O Si Si Si Si O Si O O O O Si O O Si O Si O Si O O O Si Si Hf O O Hf Hf O O O O Hf O O O O O Hf O Hf O O O O Hf O O Hf O Hf O Hf O O O O O O Hf O O O O Hf Hf Hf O Hf O O Hf O O O Hf O Hf O O O Hf Hf O O Hf O Hf O O O Hf O Hf O Dy O O O O O Dy Dy Ba O O O Dy Ba Dy Dy O O O", "tags": "0010101011011011001010000001111001010101011010001010001011110011101010112121222212122121111211212112121222112222121121221121221221221121111212111111111111111111111", "positions_angstrom": [[5.346, 7.885, 5.336], [6.791, 5.822, 5.737], [6.682, 8.737, 9.32], [0.037, 2.566, 6.552], [7.739, 4.236, 12.402], [3.437, 4.273, 7.971], [8.697, 4.048, 15.033], [1.665, 0.792, 5.584], [3.933, 9.052, 11.175], [6.195, 0.803, 9.98], [1.586, 2.216, 6.346], [7.25, 4.773, 9.743], [0.509, 9.712, 10.253], [2.336, 8.826, 7.082], [7.244, 10.313, 9.241], [1.83, 3.443, 9.892], [7.77, 0.373, 6.185], [4.191, 5.452, 5.713], [8.603, 6.288, 11.18], [1.474, 7.513, 7.559], [4.95, 2.123, 12.028], [8.383, 5.905, 6.006], [7.542, 0.557, 7.78], [5.347, 9.317, 7.533], [9.937, 8.491, 5.796], [5.214, 8.133, 8.647], [2.143, 9.734, 5.721], [1.989, 3.48, 15.532], [4.935, 8.904, 12.406], [4.21, 8.098, 9.855], [9.95, 0.317, 10.914], [5.153, 6.782, 7.732], [8.458, 3.424, 7.872], [4.346, 2.437, 17.996], [2.932, 2.97, 8.786], [3.812, 0.103, 10.715], [5.375, 6.476, 6.135], [7.19, 8.414, 15.886], [8.534, 5.994, 7.631], [2.46, 8.522, 11.519], [9.028, 3.075, 6.374], [8.238, 0.256, 15.115], [9.97, 4.536, 9.426], [8.937, 9.77, 5.886], [0.404, 7.216, 11.516], [9.098, 7.178, 5.26], [3.725, 9.862, 5.28], [1.899, 6.135, 6.779], [8.594, 10.448, 10.109], [8.52, 4.809, 8.742], [8.277, 4.924, 13.783], [2.922, 4.879, 6.54], [5.168, 9.394, 5.904], [10.449, 7.977, 7.251], [7.513, 9.943, 16.404], [0.84, 8.941, 5.017], [5.856, 5.99, 11.709], [10.305, 1.951, 10.575], [9.906, 0.102, 12.485], [1.865, 2.012, 16.157], [6.382, 10.398, 5.471], [2.355, 1.893, 7.733], [1.185, 8.273, 10.566], [4.199, 2.452, 9.59], [4.844, 1.366, 10.628], [8.192, 1.866, 5.677], [0.268, 3.496, 10.395], [2.261, 3.598, 5.748], [1.552, 7.447, 9.184], [8.988, 4.465, 5.522], [10.022, 5.957, 11.919], [7.246, 5.363, 11.267], [3.904, 2.425, 23.171], [3.071, 0.973, 15.916], [2.615, 4.178, 23.541], [2.806, 9.271, 16.019], [1.239, 4.177, 22.072], [0.117, 9.427, 21.775], [7.896, 5.92, 21.581], [7.891, 9.422, 21.58], [1.443, 0.685, 19.845], [3.901, 9.425, 23.172], [6.888, 2.341, 18.128], [5.37, 5.926, 21.774], [5.055, 7.675, 23.593], [0.469, 1.122, 15.996], [2.643, 9.425, 21.589], [5.596, 4.129, 18.015], [4.007, 7.662, 19.436], [0.211, 4.124, 18.394], [7.219, 6.065, 14.254], [7.861, 7.674, 23.533], [6.727, 0.679, 19.97], [6.102, 3.746, 16.167], [1.238, 7.678, 22.073], [9.295, 7.861, 19.081], [2.61, 0.675, 23.543], [2.785, 9.416, 19.453], [1.602, 2.347, 17.842], [3.907, 5.925, 23.169], [10.023, 7.976, 16.079], [6.49, 4.177, 22.066], [3.979, 0.65, 19.827], [10.301, 7.678, 23.597], [5.057, 4.176, 23.594], [2.613, 7.678, 23.545], [1.478, 4.022, 19.952], [9.485, 2.541, 17.838], [9.149, 9.425, 23.164], [2.646, 5.929, 21.588], [0.119, 2.428, 21.775], [5.365, 9.428, 21.776], [4.256, 5.687, 17.564], [9.151, 2.426, 23.165], [5.419, 0.725, 18.336], [0.106, 0.694, 18.154], [5.053, 0.677, 23.596], [2.971, 2.432, 19.518], [7.86, 0.678, 23.529], [10.3, 0.676, 23.593], [0.499, 7.46, 17.765], [6.947, 6.032, 17.785], [7.862, 4.179, 23.542], [6.88, 7.665, 19.956], [6.482, 0.677, 22.064], [7.893, 2.434, 21.581], [8.081, 9.437, 19.48], [0.122, 5.928, 21.78], [10.304, 4.175, 23.595], [1.602, 5.573, 17.942], [1.236, 0.677, 22.071], [9.151, 5.924, 23.167], [9.303, 0.688, 19.732], [9.64, 5.859, 13.494], [6.485, 7.677, 22.063], [1.497, 7.635, 19.786], [2.996, 5.922, 19.451], [4.029, 4.219, 19.7], [8.854, 10.187, 17.471], [2.645, 2.423, 21.59], [8.12, 6.049, 19.442], [5.367, 2.428, 21.776], [8.199, 2.465, 19.58], [6.798, 4.267, 19.827], [10.265, 9.978, 14.521], [4.026, 9.666, 17.811], [6.665, 9.473, 18.053], [1.831, 9.53, 14.4], [1.319, 9.514, 17.84], [6.235, 0.58, 16.354], [5.351, 7.738, 17.647], [2.884, 5.476, 15.855], [4.97, 0.582, 14.058], [9.62, 5.748, 17.754], [4.503, 8.37, 15.467], [0.304, 4.493, 11.708], [5.39, 7.198, 13.741], [3.737, 4.452, 11.899], [7.81, 2.38, 16.113], [8.357, 6.587, 16.077], [9.315, 4.243, 19.8], [3.838, 5.794, 13.975], [2.146, 7.452, 16.508]]}, "notes_on_the_results": {"known_limit": "Where our DFT code holds a lanthanide's 4f shell in the core, it uses pslibrary's PAW files with an added f projector. That projector was set by agreement with VASP, so a repeat in VASP isn't wholly independent. "}, "run_times": ["melt and quench of 2 cells with the learned potential PET-MAD, 64 runs (163 atoms): 2,041 to 4,757 s each on 4 vCPUs (AMD EPYC, Intel Xeon).", "r²SCAN relaxation in our DFT code, 128 runs (163 atoms): 119 to 1,450 s each on 16 vCPUs (AMD EPYC, Intel Xeon).", "HSE06 single point in our DFT code, 4 runs (163 atoms): 458 to 1,595 s each on 16 vCPUs (AMD EPYC, Intel Xeon)."]}